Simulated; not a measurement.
{"formula": "Hf5Rh2In4", "space_group": "Pbam", "property": "plasma frequency and Fermi velocity", "method": {"name": "r²SCAN", "program": "The DFT code and BoltzTraP2 26.3.1", "known_error": "In our tests on 28 metals, its plasma frequencies missed the measured ones by 13% in the median and were mostly too high, most of all in the magnets Fe and FeSn, at 1.7 and 2.6 times the measured."}, "notes": ["BoltzTraP2 interpolated the bands from 240 irreducible k-points. The sums over the Fermi surface are at 300 K, without spin–orbit coupling. The plasma frequency is Drude's, unscreened. All electrons are taken to have one mean free path λ, which isn't calculated. Correlations that make electrons heavier are left out."], "structure": {"cell": {"a": 7.563, "b": 17.4, "c": 3.354}, "sites": [["Hf", "2a", 0, 0, 0], ["Hf", "4g", 0.1414, 0.4196, 0], ["Hf", "4g", 0.2351, 0.7225, 0], ["Rh", "4h", 0.0549, 0.307, 0.5], ["In", "4h", 0.0561, 0.8509, 0.5], ["In", "4h", 0.1967, 0.5669, 0.5]], "relaxed_in": "r²SCAN", "starting_structure": "a measured one from the Crystallography Open Database"}, "values": {"plasma_frequency_eV": 2.66, "rms_fermi_velocity_1e5_m_per_s": 4.91, "resistivity_times_mean_free_path_1e-16_ohm_m2": 36.2, "lowest_plasma_frequency_eV": 0.98, "highest_plasma_frequency_eV": 4.24, "resistivity_times_mean_free_path_along_best_axis_1e-16_ohm_m2": 14.9, "resistivity_times_mean_free_path_along_worst_axis_1e-16_ohm_m2": 204}, "ground_state": {"method": "r²SCAN", "program": "dft", "energy_above_hull_meV_per_atom": 0, "magnetic_order": "none"}, "notes_on_the_results": {"notes": ["The plasma frequency is 4.24 eV along c, 1.53 along a and 0.98 along b, with a root mean square of 2.66. On their own k-mesh, these sums have 0.23 states per eV and atom at the Fermi level.", "The resistivity times λ is 14.9 × 10⁻¹⁶ Ω m² along c, 90.6 along a and 204 along b, with a harmonic mean of 36.2."]}, "run_times": {"this_property": ["r²SCAN single point with band energies, 5 runs (22 atoms, 112 k-points): from 27 s (bands at 45 k-points) to 2.2 min (bands at 240 k-points) on 16 vCPUs, summing to 6.5 min.", "BoltzTraP2, band interpolation and Boltzmann transport, 3 runs (22 atoms, 11 bands): from 3 s (45 irreducible k-points) to 3 s (240 irreducible k-points) on 4 vCPUs (AMD EPYC), summing to 9 s.", "Together these used 1.7 vCPU-hours."]}}